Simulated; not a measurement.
{"material": "amorphous Si₀.₉Hf₀.₁O₂ on Ge", "family": "amorphous insulators on silicon, germanium and other cubic channels", "design": {"channel": "Ge", "host": "Si", "guest": "Hf", "share": 0.1, "nitrogen": 0}, "what": "one periodic stack of amorphous Si₀.₉Hf₀.₁O₂ and Ge(001), with two interfaces", "formula": "Hf5Ge88O110Si42", "method": "A stack is periodic, with two abrupt interfaces on Ge(001), and has no native oxide, interlayer, hydrogen or fixed charge. The insulator has just enough extra anions to take the electrons of the faces' cut bonds. The insulator was melted and quenched between the faces by the learned potential PET-MAD, with every mass set to 25 u, under restraints that keep the channel whole, its back bonds free of anions, the anions apart and the film unpolarised. Then r²SCAN relaxed it for up to about eight steps at one k-point, with the channel's inner planes held, and lined up the two sides by the potentials at their atoms. The insulator's edges are medians over 6 cells of the glass alone, which PET-MAD quenched and r²SCAN relaxed. They are from PBE0 with 1/ε∞ of exact exchange, in one snapshot of PET-MAD's zero-point and 300 K vibrations. The channel's edges are HSE06's at r²SCAN's lattice, with the valence edge raised as spin–orbit coupling raises r²SCAN's. The code is our DFT code, but for the channel's lattice and spin–orbit shift and the glass's ε∞, which are VASP's.", "check_against_measurements": {"summary": "This method failed its check, against internal photoemission from one group on 12 channels and photoemission from seven groups on silicon. Between channels, a change in the insulator's conduction edge over the channel's valence edge was 0.68 eV off (root mean square), where 0.5 was allowed and predicting no change gives 0.70. A change of insulator was 0.69 eV off for electrons, against 0.64, and 0.87 for holes, against 0.92. Without silica, both were about twice as far off as predicting no change. Against internal photoemission, the conduction edges of insulators other than silica lay 0.5 eV too low on silicon, on average, and 0.5 eV too high on germanium. Barriers for holes were 0.7 eV too high on average, and Al₂O₃'s and HfO₂'s on silicon 0.9 to 2.3 eV too high. Nine of the alloy channels weren't compared, SiGe among them. The channel's gap, which the barrier for electrons subtracts, is unchecked, as are the density, the permittivity and the bonds.", "properties": {}}, "caveats": ["The potential feels no long-range field, and it sets where the ions near the interface end up, and so the interface's dipole. Melting eight pairs again in r²SCAN moved their mean barriers by up to 0.7 eV, and the standard errors leave that out.", "A stack has a gap if r²SCAN gives it over 0.3 eV at its one k-point. The others are averaged in, and the mean is unsound if they are the majority.", "By our own rule, a cell is partly crystallised if its cations' strongest Bragg peak is over half a perfect crystal's. Glassy ones have 0.15 to 0.4 of it, and some lie between.", "The hybrid's gaps of these glasses can miss those of real films by about 2 eV either way. Silica's is 9.9 eV against a measured 8.9 (Afanas'ev and Stesmans, 2000)."], "this_stack": {"electron_barrier_ev": 4.671, "hole_barrier_ev": 3.843, "r2scan_gap_at_one_k_point_ev": 0.955}, "mean_of_all_stacks": {"electron_barrier_ev": 4.403, "hole_barrier_ev": 4.111, "percent_with_a_gap": 80.0}, "partly_crystallised": false, "strongest_bragg_peak_of_the_cations": 0.142, "mean_atom_of_the_channel_faces": {"bonds_to_insulator_anions": 2.0, "bonds_to_insulator_cations": 0.125, "bonds_along_the_face": 0.0, "share_with_under_four_bonds": 0.062}, "largest_force_left_ev_angstrom": 0.444, "quench_ps": 13.8, "structure_from_learned_potential": {"lattice_angstrom": [[11.361, 0.0, 0.0], [0.0, 11.361, 0.0], [0.0, 0.0, 33.183]], "sites_fractional": [["Ge", 0.0248, 0.9938, 0.4317], ["Ge", 0.3113, 0.3083, 0.434], ["Ge", 0.9916, 0.4792, 0.4147], ["Ge", 0.2985, 0.7798, 0.423], ["Ge", 0.4801, 0.0089, 0.4254], ["Ge", 0.7645, 0.2435, 0.4246], ["Ge", 0.5255, 0.5333, 0.4277], ["Ge", 0.7387, 0.7345, 0.4447], ["Ge", 0.1456, 0.3611, 0.3832], ["Ge", 0.3559, 0.1373, 0.3853], ["Ge", 0.1333, 0.868, 0.3851], ["Ge", 0.3953, 0.6359, 0.3795], ["Ge", 0.6188, 0.3702, 0.3879], ["Ge", 0.8892, 0.1129, 0.3851], ["Ge", 0.6357, 0.88, 0.39], ["Ge", 0.8638, 0.6353, 0.3874], ["Ge", 0.0043, 0.2481, 0.3421], ["Ge", 0.2479, 0.0006, 0.3421], ["Ge", 0.9996, 0.7475, 0.3437], ["Ge", 0.2556, 0.5052, 0.3424], ["Ge", 0.4958, 0.2464, 0.3433], ["Ge", 0.7529, 0.9996, 0.3434], ["Ge", 0.5158, 0.7645, 0.3406], ["Ge", 0.7472, 0.4988, 0.3443], ["Ge", 0.125, 0.125, 0.2996], ["Ge", 0.375, 0.375, 0.2996], ["Ge", 0.125, 0.625, 0.2996], ["Ge", 0.375, 0.875, 0.2996], ["Ge", 0.625, 0.125, 0.2996], ["Ge", 0.875, 0.375, 0.2996], ["Ge", 0.625, 0.625, 0.2996], ["Ge", 0.875, 0.875, 0.2996], ["Ge", 0.0, 0.0, 0.2568], ["Ge", 0.25, 0.25, 0.2568], ["Ge", 0.0, 0.5, 0.2568], ["Ge", 0.25, 0.75, 0.2568], ["Ge", 0.5, 0.0, 0.2568], ["Ge", 0.75, 0.25, 0.2568], ["Ge", 0.5, 0.5, 0.2568], ["Ge", 0.75, 0.75, 0.2568], ["Ge", 0.125, 0.375, 0.214], ["Ge", 0.375, 0.125, 0.214], ["Ge", 0.125, 0.875, 0.214], ["Ge", 0.375, 0.625, 0.214], ["Ge", 0.625, 0.375, 0.214], ["Ge", 0.875, 0.125, 0.214], ["Ge", 0.625, 0.875, 0.214], ["Ge", 0.875, 0.625, 0.214], ["Ge", 0.0, 0.25, 0.1712], ["Ge", 0.25, 0.0, 0.1712], ["Ge", 0.0, 0.75, 0.1712], ["Ge", 0.25, 0.5, 0.1712], ["Ge", 0.5, 0.25, 0.1712], ["Ge", 0.75, 0.0, 0.1712], ["Ge", 0.5, 0.75, 0.1712], ["Ge", 0.75, 0.5, 0.1712], ["Ge", 0.125, 0.125, 0.1284], ["Ge", 0.375, 0.375, 0.1284], ["Ge", 0.125, 0.625, 0.1284], ["Ge", 0.375, 0.875, 0.1284], ["Ge", 0.625, 0.125, 0.1284], ["Ge", 0.875, 0.375, 0.1284], ["Ge", 0.625, 0.625, 0.1284], ["Ge", 0.875, 0.875, 0.1284], ["Ge", 0.998, 0.0049, 0.0851], ["Ge", 0.2488, 0.2502, 0.0842], ["Ge", 0.002, 0.5013, 0.0839], ["Ge", 0.2485, 0.7479, 0.0868], ["Ge", 0.5015, 0.0002, 0.0843], ["Ge", 0.7557, 0.2441, 0.0853], ["Ge", 0.5016, 0.5029, 0.0859], ["Ge", 0.7469, 0.7487, 0.0824], ["Ge", 0.1314, 0.3809, 0.0405], ["Ge", 0.3709, 0.1205, 0.0419], ["Ge", 0.1245, 0.8751, 0.0465], ["Ge", 0.3742, 0.6276, 0.0442], ["Ge", 0.6342, 0.3774, 0.0462], ["Ge", 0.877, 0.1254, 0.0386], ["Ge", 0.6241, 0.8813, 0.0387], ["Ge", 0.8748, 0.6202, 0.0392], ["Ge", 0.9893, 0.2743, 0.9995], ["Ge", 0.2639, 0.971, 0.0018], ["Ge", 0.9828, 0.7757, 0.0039], ["Ge", 0.2797, 0.49, 0.9972], ["Ge", 0.4931, 0.268, 0.007], ["Ge", 0.7673, 0.9852, 0.9939], ["Ge", 0.472, 0.7695, 0.0007], ["Ge", 0.7713, 0.4691, 0.9961], ["O", 0.2503, 0.2593, 0.4797], ["O", 0.817, 0.5214, 0.8713], ["O", 0.7656, 0.1676, 0.8035], ["Si", 0.8614, 0.4839, 0.8265], ["O", 0.5963, 0.4137, 0.876], ["O", 0.4589, 0.7768, 0.7524], ["O", 0.8645, 0.8613, 0.7393], ["O", 0.0703, 0.7203, 0.6208], ["Si", 0.9555, 0.3659, 0.4832], ["O", 0.6433, 0.1342, 0.603], ["O", 0.031, 0.0622, 0.6407], ["O", 0.942, 0.1281, 0.7136], ["O", 0.6181, 0.2357, 0.5319], ["O", 0.3651, 0.558, 0.6322], ["Si", 0.2241, 0.0724, 0.8606], ["O", 0.554, 0.5692, 0.5637], ["Si", 0.2753, 0.2492, 0.7328], ["Si", 0.6678, 0.5247, 0.5897], ["O", 0.6837, 0.9656, 0.7766], ["Hf", 0.5202, 0.3813, 0.929], ["O", 0.4794, 0.8159, 0.8954], ["O", 0.3608, 0.2306, 0.7721], ["Si", 0.8891, 0.2056, 0.824], ["Si", 0.4913, 0.1674, 0.6883], ["Si", 0.9237, 0.1213, 0.6653], ["O", 0.2669, 0.347, 0.6481], ["O", 0.901, 0.1352, 0.8659], ["O", 0.273, 0.7614, 0.6566], ["Si", 0.9158, 0.8322, 0.5073], ["O", 0.248, 0.5214, 0.516], ["O", 0.7829, 0.5714, 0.5634], ["O", 0.806, 0.8981, 0.5281], ["O", 0.5555, 0.5847, 0.818], ["O", 0.4166, 0.8651, 0.8225], ["Si", 0.5219, 0.6903, 0.9104], ["Si", 0.2263, 0.5297, 0.7251], ["O", 0.9488, 0.6514, 0.7419], ["Si", 0.3891, 0.8797, 0.7752], ["O", 0.1968, 0.7016, 0.5578], ["O", 0.383, 0.3583, 0.589], ["Si", 0.1326, 0.8993, 0.7887], ["O", 0.051, 0.6431, 0.8907], ["Si", 0.0374, 0.6437, 0.7802], ["O", 0.2115, 0.435, 0.8682], ["O", 0.3649, 0.8683, 0.9807], ["O", 0.1656, 0.0983, 0.5319], ["O", 0.6494, 0.836, 0.4727], ["O", 0.6552, 0.6021, 0.4463], ["O", 0.5084, 0.6766, 0.9588], ["O", 0.4909, 0.2602, 0.6508], ["O", 0.2741, 0.747, 0.8732], ["Si", 0.1586, 0.5664, 0.5509], ["O", 0.2598, 0.6858, 0.4628], ["O", 0.7068, 0.9974, 0.8557], ["O", 0.039, 0.4718, 0.4656], ["Si", 0.311, 0.3341, 0.8611], ["O", 0.0785, 0.2327, 0.9586], ["O", 0.5892, 0.5894, 0.7403], ["O", 0.4045, 0.4076, 0.8317], ["O", 0.4132, 0.6966, 0.5216], ["O", 0.0581, 0.9787, 0.7582], ["O", 0.424, 0.0081, 0.7588], ["O", 0.8691, 0.4094, 0.5177], ["O", 0.8533, 0.8547, 0.9928], ["O", 0.2433, 0.5522, 0.9509], ["Si", 0.1026, 0.7912, 0.5786], ["O", 0.1806, 0.4887, 0.5904], ["O", 0.7576, 0.5091, 0.7933], ["O", 0.0208, 0.2457, 0.4926], ["Si", 0.3408, 0.6067, 0.4934], ["Si", 0.9336, 0.2841, 0.601], ["O", 0.6675, 0.5986, 0.6309], ["O", 0.1577, 0.5816, 0.6847], ["O", 0.1561, 0.9164, 0.5868], ["Hf", 0.2124, 0.5928, 0.8939], ["O", 0.5691, 0.2448, 0.9605], ["Si", 0.0339, 0.1169, 0.7501], ["Si", 0.9668, 0.7287, 0.9167], ["O", 0.6668, 0.8994, 0.6261], ["O", 0.9077, 0.2552, 0.6479], ["O", 0.4457, 0.75, 0.6007], ["Si", 0.3893, 0.694, 0.6408], ["Si", 0.4747, 0.6631, 0.7249], ["Si", 0.6185, 0.1356, 0.4973], ["O", 0.7358, 0.1651, 0.4694], ["O", 0.8776, 0.3548, 0.4394], ["O", 0.7956, 0.0584, 0.659], ["O", 0.252, 0.8574, 0.7665], ["O", 0.4114, 0.3993, 0.9839], ["O", 0.4474, 0.5743, 0.8898], ["Si", 0.1382, 0.7133, 0.6642], ["Si", 0.1442, 0.1689, 0.492], ["Si", 0.3667, 0.8548, 0.868], ["O", 0.2435, 0.3885, 0.7278], ["Si", 0.6684, 0.883, 0.5189], ["O", 0.6633, 0.3811, 0.5918], ["O", 0.192, 0.0294, 0.9607], ["Hf", 0.8366, 0.9993, 0.8977], ["Si", 0.3665, 0.2598, 0.6258], ["Si", 0.2949, 0.447, 0.6143], ["Si", 0.4716, 0.1396, 0.7702], ["Si", 0.6574, 0.6059, 0.7836], ["O", 0.0563, 0.2368, 0.5847], ["Si", 0.7276, 0.8495, 0.7537], ["O", 0.0651, 0.7753, 0.7986], ["O", 0.9274, 0.426, 0.5964], ["O", 0.0197, 0.5612, 0.5411], ["O", 0.8926, 0.3475, 0.8289], ["O", 0.8818, 0.3711, 0.9785], ["Si", 0.5053, 0.4925, 0.8499], ["O", 0.9978, 0.7975, 0.5446], ["Si", 0.5037, 0.701, 0.559], ["O", 0.6972, 0.4877, 0.9462], ["Si", 0.7589, 0.5761, 0.9107], ["O", 0.7121, 0.7367, 0.7846], ["Si", 0.0844, 0.0999, 0.939], ["O", 0.3587, 0.5834, 0.7247], ["O", 0.1538, 0.1811, 0.7372], ["O", 0.8596, 0.6458, 0.9351], ["O", 0.5467, 0.1239, 0.8111], ["O", 0.9749, 0.5617, 0.8138], ["Si", 0.6676, 0.0376, 0.6387], ["O", 0.6561, 0.8218, 0.713], ["O", 0.5569, 0.0527, 0.6701], ["O", 0.7232, 0.0092, 0.9448], ["O", 0.8272, 0.2299, 0.5727], ["O", 0.5512, 0.1886, 0.7323], ["O", 0.0485, 0.7591, 0.9563], ["O", 0.167, 0.9878, 0.8259], ["O", 0.992, 0.1764, 0.7917], ["O", 0.5132, 0.1193, 0.4635], ["O", 0.8623, 0.7243, 0.4789], ["O", 0.4917, 0.7029, 0.6766], ["O", 0.3236, 0.9864, 0.8806], ["Hf", 0.1487, 0.0897, 0.5943], ["O", 0.2732, 0.2024, 0.8464], ["O", 0.133, 0.0894, 0.4501], ["O", 0.0633, 0.7938, 0.6954], ["Si", 0.6856, 0.2463, 0.5761], ["O", 0.4335, 0.5195, 0.4703], ["O", 0.1261, 0.1076, 0.893], ["Si", 0.9306, 0.7632, 0.7116], ["O", 0.1575, 0.579, 0.7647], ["O", 0.9581, 0.0409, 0.9432], ["Si", 0.6769, 0.0601, 0.8137], ["O", 0.8494, 0.7325, 0.6734], ["O", 0.9123, 0.8396, 0.8934], ["O", 0.3483, 0.1755, 0.698], ["O", 0.9785, 0.9214, 0.4753], ["Hf", 0.684, 0.7557, 0.6586], ["O", 0.3097, 0.1378, 0.6119], ["O", 0.6152, 0.013, 0.5215], ["O", 0.6066, 0.7935, 0.5492], ["O", 0.3872, 0.893, 0.4445], ["O", 0.3832, 0.3175, 0.9034], ["Si", 0.9004, 0.4965, 0.5558], ["O", 0.656, 0.6664, 0.8973]]}, "structure_after_r2scan": {"lattice_angstrom": [[11.361, 0.0, 0.0], [0.0, 11.361, 0.0], [0.0, 0.0, 33.183]], "sites_fractional": [["Ge", 0.0125, 0.9854, 0.4336], ["Ge", 0.3455, 0.2851, 0.4623], ["Ge", 0.9976, 0.4629, 0.4165], ["Ge", 0.2899, 0.7784, 0.4231], ["Ge", 0.459, 0.0135, 0.4272], ["Ge", 0.7592, 0.2423, 0.4227], ["Ge", 0.5232, 0.5312, 0.4286], ["Ge", 0.7541, 0.6968, 0.4507], ["Ge", 0.1597, 0.3414, 0.3849], ["Ge", 0.3396, 0.1467, 0.3832], ["Ge", 0.1262, 0.8676, 0.3864], ["Ge", 0.3956, 0.6383, 0.3808], ["Ge", 0.6118, 0.3678, 0.3886], ["Ge", 0.8868, 0.1107, 0.3859], ["Ge", 0.6214, 0.892, 0.3892], ["Ge", 0.8659, 0.6254, 0.3874], ["Ge", 0.0045, 0.2483, 0.3428], ["Ge", 0.2445, 0.9974, 0.3422], ["Ge", 0.9976, 0.7467, 0.3437], ["Ge", 0.255, 0.5012, 0.3438], ["Ge", 0.4924, 0.2453, 0.3427], ["Ge", 0.751, 0.9996, 0.343], ["Ge", 0.5147, 0.765, 0.3406], ["Ge", 0.7421, 0.4948, 0.3446], ["Ge", 0.125, 0.125, 0.2996], ["Ge", 0.375, 0.375, 0.2996], ["Ge", 0.125, 0.625, 0.2996], ["Ge", 0.375, 0.875, 0.2996], ["Ge", 0.625, 0.125, 0.2996], ["Ge", 0.875, 0.375, 0.2996], ["Ge", 0.625, 0.625, 0.2996], ["Ge", 0.875, 0.875, 0.2996], ["Ge", 0.0, 0.0, 0.2568], ["Ge", 0.25, 0.25, 0.2568], ["Ge", 0.0, 0.5, 0.2568], ["Ge", 0.25, 0.75, 0.2568], ["Ge", 0.5, 0.0, 0.2568], ["Ge", 0.75, 0.25, 0.2568], ["Ge", 0.5, 0.5, 0.2568], ["Ge", 0.75, 0.75, 0.2568], ["Ge", 0.125, 0.375, 0.214], ["Ge", 0.375, 0.125, 0.214], ["Ge", 0.125, 0.875, 0.214], ["Ge", 0.375, 0.625, 0.214], ["Ge", 0.625, 0.375, 0.214], ["Ge", 0.875, 0.125, 0.214], ["Ge", 0.625, 0.875, 0.214], ["Ge", 0.875, 0.625, 0.214], ["Ge", 0.0, 0.25, 0.1712], ["Ge", 0.25, 0.0, 0.1712], ["Ge", 0.0, 0.75, 0.1712], ["Ge", 0.25, 0.5, 0.1712], ["Ge", 0.5, 0.25, 0.1712], ["Ge", 0.75, 0.0, 0.1712], ["Ge", 0.5, 0.75, 0.1712], ["Ge", 0.75, 0.5, 0.1712], ["Ge", 0.125, 0.125, 0.1284], ["Ge", 0.375, 0.375, 0.1284], ["Ge", 0.125, 0.625, 0.1284], ["Ge", 0.375, 0.875, 0.1284], ["Ge", 0.625, 0.125, 0.1284], ["Ge", 0.875, 0.375, 0.1284], ["Ge", 0.625, 0.625, 0.1284], ["Ge", 0.875, 0.875, 0.1284], ["Ge", 0.9969, 0.0047, 0.0855], ["Ge", 0.2475, 0.2508, 0.0851], ["Ge", 0.0013, 0.5007, 0.0844], ["Ge", 0.2485, 0.7473, 0.0877], ["Ge", 0.4998, 0.0006, 0.0848], ["Ge", 0.7546, 0.2455, 0.0858], ["Ge", 0.501, 0.5036, 0.0867], ["Ge", 0.7453, 0.7498, 0.0826], ["Ge", 0.1309, 0.3802, 0.0408], ["Ge", 0.3683, 0.1214, 0.0425], ["Ge", 0.1239, 0.873, 0.0475], ["Ge", 0.3745, 0.6285, 0.0449], ["Ge", 0.6313, 0.3779, 0.0468], ["Ge", 0.875, 0.1262, 0.0389], ["Ge", 0.6228, 0.8828, 0.0389], ["Ge", 0.8726, 0.6192, 0.0399], ["Ge", 0.9878, 0.2735, 0.0005], ["Ge", 0.2605, 0.9721, 0.0036], ["Ge", 0.9818, 0.7738, 0.0051], ["Ge", 0.28, 0.4895, 0.9993], ["Ge", 0.4913, 0.2668, 0.0086], ["Ge", 0.7676, 0.9852, 0.9948], ["Ge", 0.4691, 0.7718, 0.0016], ["Ge", 0.7683, 0.4678, 0.9974], ["O", 0.2426, 0.2273, 0.4951], ["O", 0.8077, 0.5169, 0.8734], ["O", 0.752, 0.1575, 0.8047], ["Si", 0.8463, 0.477, 0.8281], ["O", 0.586, 0.4053, 0.8766], ["O", 0.4318, 0.7574, 0.7517], ["O", 0.8478, 0.8434, 0.7399], ["O", 0.0546, 0.6999, 0.6221], ["Si", 0.9484, 0.3545, 0.4845], ["O", 0.6276, 0.1221, 0.6042], ["O", 0.0063, 0.0489, 0.6443], ["O", 0.9208, 0.1209, 0.7166], ["O", 0.6066, 0.2207, 0.5334], ["O", 0.3507, 0.5433, 0.6299], ["Si", 0.2102, 0.0595, 0.8617], ["O", 0.5411, 0.5625, 0.5621], ["Si", 0.2575, 0.23, 0.7348], ["Si", 0.6522, 0.5146, 0.5889], ["O", 0.6732, 0.9549, 0.7773], ["Hf", 0.5141, 0.3724, 0.9299], ["O", 0.4691, 0.8069, 0.8937], ["O", 0.3445, 0.2104, 0.7737], ["Si", 0.8737, 0.1992, 0.8255], ["Si", 0.4719, 0.1515, 0.6887], ["Si", 0.9007, 0.1127, 0.6683], ["O", 0.2525, 0.3357, 0.6485], ["O", 0.8875, 0.1307, 0.8678], ["O", 0.2576, 0.7405, 0.6583], ["Si", 0.9123, 0.8156, 0.51], ["O", 0.233, 0.5152, 0.5148], ["O", 0.7689, 0.5594, 0.5632], ["O", 0.7977, 0.865, 0.5332], ["O", 0.5372, 0.5768, 0.8196], ["O", 0.3945, 0.8496, 0.8211], ["Si", 0.5111, 0.6835, 0.911], ["Si", 0.2095, 0.5102, 0.7262], ["O", 0.9342, 0.6355, 0.7436], ["Si", 0.3691, 0.8658, 0.7737], ["O", 0.1909, 0.6872, 0.5618], ["O", 0.3677, 0.3399, 0.5887], ["Si", 0.1139, 0.889, 0.7895], ["O", 0.0397, 0.6337, 0.8932], ["Si", 0.0248, 0.6301, 0.7812], ["O", 0.1998, 0.4225, 0.8726], ["O", 0.3618, 0.8707, 0.9822], ["O", 0.1247, 0.0664, 0.5372], ["O", 0.6637, 0.811, 0.4706], ["O", 0.6567, 0.5743, 0.4528], ["O", 0.499, 0.6774, 0.9596], ["O", 0.4725, 0.2454, 0.6517], ["O", 0.2623, 0.7352, 0.8751], ["Si", 0.1464, 0.5557, 0.5515], ["O", 0.2438, 0.6854, 0.4627], ["O", 0.6946, 0.9887, 0.8568], ["O", 0.0369, 0.4578, 0.4682], ["Si", 0.299, 0.3223, 0.8643], ["O", 0.0689, 0.2272, 0.9583], ["O", 0.5719, 0.5756, 0.7418], ["O", 0.3902, 0.3964, 0.8344], ["O", 0.3961, 0.6887, 0.5213], ["O", 0.0276, 0.9672, 0.7627], ["O", 0.4159, 0.991, 0.7582], ["O", 0.8618, 0.3979, 0.5188], ["O", 0.8507, 0.8537, 0.9991], ["O", 0.236, 0.5502, 0.9535], ["Si", 0.0974, 0.778, 0.5825], ["O", 0.1665, 0.4689, 0.5887], ["O", 0.7407, 0.5022, 0.7959], ["O", 0.009, 0.2317, 0.4939], ["Si", 0.3237, 0.6028, 0.4922], ["Si", 0.9187, 0.2744, 0.6035], ["O", 0.6504, 0.5873, 0.6302], ["O", 0.1399, 0.5621, 0.6862], ["O", 0.1509, 0.8986, 0.5966], ["Hf", 0.201, 0.5829, 0.8963], ["O", 0.5669, 0.2398, 0.9626], ["Si", 0.0135, 0.1057, 0.7526], ["Si", 0.9575, 0.7248, 0.9176], ["O", 0.6542, 0.8867, 0.6271], ["O", 0.8887, 0.2462, 0.6502], ["O", 0.4323, 0.7385, 0.6012], ["Si", 0.3743, 0.6781, 0.6405], ["Si", 0.4559, 0.644, 0.7248], ["Si", 0.6117, 0.1291, 0.4965], ["O", 0.7215, 0.1686, 0.4676], ["O", 0.8748, 0.3488, 0.4399], ["O", 0.7721, 0.0513, 0.6628], ["O", 0.2308, 0.8565, 0.7644], ["O", 0.4111, 0.3997, 0.9851], ["O", 0.4372, 0.5639, 0.8924], ["Si", 0.1222, 0.6935, 0.6656], ["Si", 0.1243, 0.1451, 0.4983], ["Si", 0.3534, 0.8429, 0.8674], ["O", 0.2225, 0.3685, 0.7302], ["Si", 0.6652, 0.8649, 0.5168], ["O", 0.6465, 0.3707, 0.5919], ["O", 0.1781, 0.0238, 0.9637], ["Hf", 0.8249, 0.9927, 0.8981], ["Si", 0.3489, 0.2451, 0.6265], ["Si", 0.2806, 0.4311, 0.6132], ["Si", 0.4583, 0.1233, 0.7703], ["Si", 0.639, 0.5962, 0.785], ["O", 0.043, 0.2259, 0.5892], ["Si", 0.7108, 0.8369, 0.7541], ["O", 0.054, 0.7613, 0.7998], ["O", 0.9131, 0.4161, 0.5977], ["O", 0.0063, 0.5563, 0.5432], ["O", 0.8737, 0.3401, 0.8311], ["O", 0.8786, 0.3703, 0.9805], ["Si", 0.4915, 0.4827, 0.8516], ["O", 0.0049, 0.7987, 0.5455], ["Si", 0.4875, 0.6937, 0.5584], ["O", 0.6909, 0.4841, 0.948], ["Si", 0.75, 0.573, 0.9124], ["O", 0.6913, 0.7275, 0.786], ["Si", 0.0716, 0.0919, 0.9406], ["O", 0.3438, 0.5588, 0.7244], ["O", 0.1385, 0.1577, 0.7392], ["O", 0.8486, 0.646, 0.9369], ["O", 0.5333, 0.1105, 0.8113], ["O", 0.9624, 0.5506, 0.8155], ["Si", 0.6491, 0.0247, 0.6401], ["O", 0.6368, 0.8094, 0.7138], ["O", 0.5348, 0.0362, 0.6701], ["O", 0.7147, 0.9988, 0.9461], ["O", 0.8132, 0.2188, 0.5751], ["O", 0.5344, 0.1751, 0.7322], ["O", 0.0398, 0.7609, 0.9564], ["O", 0.1528, 0.9755, 0.827], ["O", 0.9784, 0.1722, 0.7938], ["O", 0.4937, 0.1201, 0.4671], ["O", 0.8722, 0.6937, 0.486], ["O", 0.476, 0.6838, 0.6768], ["O", 0.3115, 0.9742, 0.8809], ["Hf", 0.1272, 0.0726, 0.5992], ["O", 0.259, 0.1916, 0.8494], ["O", 0.1238, 0.0716, 0.4555], ["O", 0.0465, 0.7756, 0.6963], ["Si", 0.6717, 0.2347, 0.5778], ["O", 0.416, 0.5165, 0.4679], ["O", 0.1115, 0.0895, 0.8944], ["Si", 0.9136, 0.7448, 0.7124], ["O", 0.1448, 0.5643, 0.766], ["O", 0.9443, 0.035, 0.9457], ["Si", 0.6642, 0.0488, 0.8142], ["O", 0.8301, 0.713, 0.6749], ["O", 0.904, 0.835, 0.8936], ["O", 0.3298, 0.1595, 0.6992], ["O", 0.9471, 0.9077, 0.4739], ["Hf", 0.6664, 0.7421, 0.6595], ["O", 0.2891, 0.1233, 0.614], ["O", 0.6247, 0.9992, 0.514], ["O", 0.5825, 0.792, 0.5463], ["O", 0.3731, 0.8957, 0.4462], ["O", 0.3747, 0.3057, 0.9061], ["Si", 0.8884, 0.4866, 0.5569], ["O", 0.6454, 0.6602, 0.8985]]}, "definitions": "The barrier for holes is the channel's valence edge less the insulator's, and that for electrons is the insulator's conduction edge less the channel's. By our own rule, the glass's valence edge passes over one filled level for every 20 anions, which in oxides usually puts it 0.2 to 0.7 eV under the highest, and with nitrogen can put it further. Its conduction edge passes over up to as many empty levels that are spread over fewer than ten atoms.", "run_times": ["r²SCAN and HSE06 on the channel's crystal in our DFT code (8 atoms): 44 s on 16 vCPUs (Intel Xeon).", "melt, quench and vibrations of the glass with PET-MAD, 6 runs (114 atoms): 2,569 to 2,647 s each on 4 vCPUs (AMD EPYC).", "r²SCAN relaxation of the glass in our DFT code, 6 runs (114 atoms): 123 to 323 s each on 16 vCPUs (AMD EPYC, Intel Xeon).", "levels of the glass in our DFT code, once with HSE06 and twice with dielectric-dependent PBE0, 6 runs (114 atoms): 223 to 369 s each on 16 vCPUs (AMD EPYC, Intel Xeon).", "melt and quench of the insulator on the channel with PET-MAD, 10 runs (245 atoms): 665 to 1,480 s each on 16 vCPUs (AMD EPYC, Intel Xeon).", "r²SCAN relaxation of the stack in our DFT code, 10 runs (245 atoms): 317 to 953 s each on 16 vCPUs (AMD EPYC, Intel Xeon)."]}